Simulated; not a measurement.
{"formula": "Ta6Ni16Ge7", "space_group": "Fm-3m", "property": "relaxed structure and formation energy", "method": {"name": "r²SCAN", "program": "dft", "known_error": "On alloys and other crystals with few anions or none in our tests, it missed measured formation enthalpies by 0.05 eV per atom and volumes by 1.5% on average. Its competing phases and elements may have used any of our builds. Put on one zero, their energies agreed within 0.13 meV per atom in nine of ten, but about one magnetic run in fifty ended in another state."}, "notes": ["A learned potential took the relaxation's first steps, and DFT finished it. No distortion of lower symmetry was looked for, except any that an order of spins or orbitals brings, so the crystal may be unstable against one.", "The values with spin–orbit coupling rest on a further run, with no atom moved. All the others leave it out.", "The hull is built from a list of measured and predicted phases of these elements, in the same method. Most of those were relaxed by a learned potential and then loosely by DFT, which in a few left the potential's cell as it was.", "In our tests the cohesive energies of 22 transition metals missed by 0.4 eV per atom on average, and a compound carries its elements' errors in proportion.", "The states at the Fermi level are averaged over about 0.1 eV.", "A label such as Ni1 counts that element's sites, in the structure's order.", "The formation energy is relative to bcc Ta, ferromagnetic fcc Ni and diamond Ge.", "Our list of phases has no other structure of this formula, so none was compared."], "structure": {"cell": {"a": 11.328}, "sites": [["Ta", "24e", 0.2981, 0, 0], ["Ni", "32f", 0.1171, 0.1171, 0.1171], ["Ni", "32f", 0.3337, 0.3337, 0.3337], ["Ge", "4a", 0, 0, 0], ["Ge", "24d", 0, 0.25, 0.25]], "relaxed_in": "r²SCAN", "before_relaxation": {"source": "a calculated one from the Materials Project", "space_group": "Fm-3m", "cell": {"a": 11.467}, "sites": [["Ta", "24e", 0.3009, 0, 0], ["Ni", "32f", 0.1172, 0.1172, 0.1172], ["Ni", "32f", 0.3339, 0.3339, 0.3339], ["Ge", "4a", 0, 0, 0], ["Ge", "24d", 0, 0.25, 0.25]]}}, "values": {"formation_energy_eV_per_atom": -0.374, "energy_above_hull_meV_per_atom": 0, "cohesive_energy_eV_per_atom": 5.52, "band_gap_eV": 0.0, "states_at_fermi_level_per_eV_per_atom": 0.62, "unenhanced_sommerfeld_coefficient_mJ_per_K2_per_mol_of_atoms": 1.46, "density_g_per_cm3": 11.58, "volume_Å3_per_atom": 12.53, "magnetic_order": "none", "formation_energy_with_spin_orbit_eV_per_atom": -0.374, "band_gap_with_spin_orbit_eV": 0.0, "states_at_fermi_level_with_spin_orbit_per_eV_per_atom": 0.63, "dimensions_of_bonding": 3, "is_polar": false, "nearest_neighbours_Å": {"Ni–Ge": 2.3, "Ta–Ni": 2.69}, "neighbours": {"Ta": "8 Ni (4 at 2.69 and 4 at 2.78 Å), 4 Ge at 2.88 Å and 4 Ta at 3.23 Å", "Ni1": "4 Ge (1 at 2.30 and 3 at 2.51 Å), 6 Ni (3 at 2.58 and 3 at 2.65 Å) and 3 Ta at 2.78 Å", "Ni2": "3 Ge at 2.31 Å, 6 Ni (3 at 2.58 and 3 at 2.68 Å) and 3 Ta at 2.69 Å [icosahedron]", "Ge1": "8 Ni at 2.30 Å [cube]", "Ge2": "8 Ni (4 at 2.31 and 4 at 2.51 Å) and 4 Ta at 2.88 Å [icosahedron]"}, "lowest_mixture_of_other_formulas": [{"formula": "TaNiGe", "space_group": "Pnma", "share_of_atoms": 0.386, "formation_energy_eV_per_atom": -0.451, "structure_is_from": "the Materials Project"}, {"formula": "TaNi3", "space_group": "I4/mmm", "share_of_atoms": 0.314, "formation_energy_eV_per_atom": -0.341, "structure_is_from": "the Materials Project"}, {"formula": "Ni5Ge3", "space_group": "C2/c", "share_of_atoms": 0.301, "formation_energy_eV_per_atom": -0.27, "structure_is_from": "the Materials Project"}], "energy_above_that_mixture_meV_per_atom": -12}, "notes_on_the_results": {"notes": ["The relaxed crystal is itself among the listed phases, one from the Materials Project, and the Materials Project or the COD lists a sample in its space group.", "No lower state came from starting with parallel or opposed spins."]}, "run_times": {"relaxation_and_ground_state": ["The learned potential PET-OMat, first guess at the structure, which DFT may not use (29 atoms): 11 s on 4 vCPUs (Intel Xeon).", "r²SCAN single point, 4 runs (29 atoms): from 14 s (5×5×5 k-mesh, light settings) to 30 s (6×6×6 k-mesh) on 4 vCPUs (AMD EPYC), summing to 87 s.", "r²SCAN single point, 8 runs (spin-polarised, light settings): from 13 s (29 atoms, 5×5×5 k-mesh) to 54 s (58 atoms, 64 k-points) on 16 vCPUs (AMD EPYC), summing to 3.6 min.", "r²SCAN relaxation (29 atoms, 5×5×5 k-mesh, 6 steps): 15 s on 16 vCPUs (AMD EPYC).", "r²SCAN single point with band energies (29 atoms, 5×5×5 k-mesh, bands at 29 k-points): 12 s on 16 vCPUs (AMD EPYC).", "r²SCAN single point with density of states (29 atoms, 4×4×4 k-mesh, 8×8×8 k-mesh for the density of states): 14 s on 16 vCPUs (AMD EPYC).", "r²SCAN+SOC single point with density of states (29 atoms, 4×4×4 k-mesh, 8×8×8 k-mesh for the density of states): 48 s on 16 vCPUs (AMD EPYC).", "Together these used 88 vCPU-minutes."]}}